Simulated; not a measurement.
{"material": "NbRh on 4H-SiC(0001)", "family": "contacts to silicon carbide", "design": {"semiconductor": "4H-SiC", "face": "(0001)", "contact": "NbRh"}, "name": "NbRh on 4H-SiC(0001)", "semiconductor": "4H-SiC", "semiconductor_face": "(0001)", "contact": "NbRh", "contact_structure": "relaxed from COD 2310202", "contact_space_group": "P4/mmm", "spin": "none, so any magnetic order is left out", "terminating_element": null, "segregated_element": null, "method": "Periodic cells of alternating semiconductor and contact, each with two interfaces and its own orientation of the contact, which takes the strain. The learned potential PET-MAD chose each cell's endings and arrangement. Our DFT code then relaxed all but the semiconductor's middle in r²SCAN (PAW, 480 eV). A barrier joins r²SCAN's Fermi level to the bulk's HSE06 band edges through the electrostatic potential in that middle, with spin–orbit coupling in the valence edge. It is the named face's, and the interface energy is the mean of that face's and the opposite one's. The interface energy is against the bulk semiconductor and the strained contact, whose strain energy is the learned potential's, at the chemical potentials given, which are in the middle of any range that is left free, and against the pure element for any added atoms. That with no reservoir has each cell at the potentials that favour it least, of those that the two crystals allow. A relaxation has settled once its forces are under 0.12 eV/Å and the next step promises under 0.03 eV, or once they are under 0.35 eV/Å and two steps have gained under 0.03 eV.", "check_against_measurements": {"summary": "This method failed its comparison with measurements on such contacts. Against 8 published barriers of cleanly laid or reacted contacts on bare 6H-SiC, it was 0.39 eV off (root mean square), and 0.18 eV too high on average. Seven more, on oxygen-covered 3C-SiC, were 0.71 eV too low. Over all 15, the difference between two contacts was 0.51 eV off, which is worse than the 0.41 eV of predicting none, and had the right sign in only 12 of 23 pairs that differ by 0.2 eV or more. Most compounds, and interface energies, are unchecked. The calculated gaps are 0.11 to 0.14 eV under the measured ones in Hara's thesis (Kyoto University). So these values are this method's, and aren't known to be a real contact's.", "properties": {}}, "notes": ["with one cell, the barrier is that of the arrangement found, and another search could give a different one", "on this polar face the barrier is rough, as the potential's slope in the semiconductor's middle is followed in a straight line to the face", "every interface is clean and at 0 K; the search lets the outer 3 to 4 Å of each crystal mix, which for a reactive metal can take up most or all of the contact, as that may be only 11 Å thick", "the search is short and can miss the lowest arrangement, and the barriers have no image lowering or band bending", "the k-mesh is shifted to leave out the zone's centre, so states at a band's very edge aren't sampled; a negative barrier means that the Fermi level lies in the band, and its size is rough", "VASP supplied the band edges' small steps from the k-mesh to the true extrema, and the spin–orbit shift", "the search could add or remove outer atoms, so the element that meets the contact needn't be the one that usually ends this face"], "caution": "Some of these results are doubtful; see the notes after them.", "electron_barrier_eV": 1.18, "hole_barrier_eV": 1.96, "hse06_band_gap_eV": 3.14, "interface_energy_J_per_m2": 0.41, "interface_energy_with_no_reservoir_J_per_m2": 1.28, "values_are": "means over the cells", "cells_without_a_result": 0, "barrier_standard_error_eV": 0.27, "barrier_standard_error_is": "from the 0.27 eV by which such a contact's cells usually scatter", "chemical_potentials_against_the_elements_eV": {"Si": -0.36, "C": -0.36, "Nb": -0.45, "Rh": -0.45}, "cells": [{"contact_face": "(101)", "contact_strains_percent": [-3.7, -6.5], "area_angstrom2": 24.6, "formula": "C24Nb10Rh12Si29", "electron_barrier_eV": 1.18, "hole_barrier_eV": 1.96, "interface_energy_J_per_m2": 0.41, "rough_electron_barrier_at_the_opposite_face_eV": 1.38, "k_mesh": [6, 6, 1], "largest_force_eV_per_angstrom": 0.097, "relaxation_settled": true, "thickest_mixed_layer_angstrom": 1.4, "contact_atoms": 22, "contact_atoms_over_3.6_angstrom_from_the_semiconductors": 8, "structure_from_the_learned_potential": {"lattice_angstrom": [[0.0, 5.327, 0.0], [-4.614, -2.664, 0.0], [1.884, 1.73, 37.011]], "species": ["Rh", "Rh", "Nb", "Nb", "Si", "Nb", "Rh", "Rh", "Si", "Si", "Si", "C", "C", "C", "Si", "Si", "Si", "C", "C", "C", "Si", "Si", "Si", "C", "C", "C", "Si", "Si", "Si", "C", "C", "C", "Si", "Si", "Si", "C", "C", "C", "Si", "Si", "Si", "C", "C", "C", "Si", "Si", "Si", "C", "C", "C", "Si", "Si", "Si", "C", "C", "C", "Si", "Si", "Si", "Nb", "Si", "Rh", "Rh", "Rh", "Rh", "Nb", "Nb", "Nb", "Nb", "Rh", "Rh", "Nb", "Nb", "Rh", "Rh"], "cartesian_positions_angstrom": [[-2.577, 2.067, -14.782], [-0.259, 3.411, -14.5], [-0.098, 0.8, -13.84], [-2.437, -0.479, -13.848], [-2.039, 2.374, -12.61], [-4.369, 1.026, -11.818], [-3.317, -1.513, -11.244], [-1.43, 0.545, -11.242], [-2.859, 1.9, -9.794], [-1.483, 4.1, -9.717], [-0.267, 1.992, -9.718], [-3.075, 1.776, -7.89], [-1.54, 4.431, -7.859], [-0.014, 1.782, -7.861], [-3.086, -1.777, -7.254], [-1.546, 0.883, -7.243], [-4.611, 0.891, -7.236], [-1.529, 0.888, -5.35], [-3.067, -1.776, -5.366], [-4.594, 0.892, -5.347], [-4.599, -0.89, -4.724], [-1.53, 4.439, -4.725], [-3.063, 1.782, -4.72], [-4.614, -0.888, -2.836], [-1.538, 4.44, -2.836], [-3.076, 1.776, -2.836], [-3.076, 0.0, -2.205], [0.0, 0.0, -2.205], [-1.538, 2.664, -2.205], [-3.076, 0.0, -0.312], [0.0, 0.0, -0.312], [-1.538, 2.664, -0.312], [-4.614, -0.888, 0.312], [-1.538, 4.44, 0.312], [-3.076, 1.776, 0.312], [-4.614, -0.888, 2.199], [-1.538, 4.44, 2.199], [-3.076, 1.776, 2.199], [-1.538, 0.888, 2.83], [-3.076, -1.776, 2.83], [-4.614, 0.888, 2.83], [-1.549, 0.888, 4.726], [-3.082, -1.78, 4.725], [-4.622, 0.88, 4.725], [-4.621, -0.901, 5.35], [-1.539, 4.44, 5.346], [-3.092, 1.776, 5.352], [-3.082, 1.785, 7.247], [-4.608, -0.894, 7.244], [-1.523, 4.452, 7.244], [-3.076, 0.006, 7.85], [-1.533, 2.662, 7.845], [-4.603, 2.674, 7.923], [-3.078, 0.007, 9.715], [-1.535, 2.662, 9.712], [-4.607, 2.672, 9.893], [-1.6, 4.405, 10.344], [-2.974, 1.721, 10.464], [-4.612, -0.769, 10.466], [-0.035, 5.299, 12.318], [-2.327, 4.005, 12.665], [-2.391, 1.338, 12.908], [-4.655, -0.075, 12.908], [-1.183, 4.644, 14.643], [-3.492, 3.308, 14.684], [-3.608, 0.597, 15.413], [-1.283, 1.899, 15.417], [-1.708, -1.017, 17.201], [-4.018, -2.342, 17.205], [-2.05, 1.41, 17.999], [-4.362, 0.093, 18.004], [-1.866, 3.169, 19.987], [-4.168, 1.866, 20.001], [-1.812, 0.55, 20.731], [-4.072, -0.856, 20.703]]}, "structure_relaxed_in_r2scan": {"lattice_angstrom": [[0.0, 5.327, 0.0], [-4.614, -2.664, 0.0], [1.956, 1.624, 36.898]], "species": ["Rh", "Rh", "Nb", "Nb", "Si", "Nb", "Rh", "Rh", "Si", "Si", "Si", "C", "C", "C", "Si", "Si", "Si", "C", "C", "C", "Si", "Si", "Si", "C", "C", "C", "Si", "Si", "Si", "C", "C", "C", "Si", "Si", "Si", "C", "C", "C", "Si", "Si", "Si", "C", "C", "C", "Si", "Si", "Si", "C", "C", "C", "Si", "Si", "Si", "C", "C", "C", "Si", "Si", "Si", "Nb", "Si", "Rh", "Rh", "Rh", "Rh", "Nb", "Nb", "Nb", "Nb", "Rh", "Rh", "Nb", "Nb", "Rh", "Rh"], "cartesian_positions_angstrom": [[-2.672, 1.961, -14.747], [-0.372, 3.345, -14.431], [-0.11, 0.738, -13.802], [-2.48, -0.488, -13.79], [-2.013, 2.386, -12.614], [-4.3, 1.064, -11.786], [-3.303, -1.482, -11.247], [-1.39, 0.534, -11.251], [-2.842, 1.908, -9.785], [-1.49, 4.1, -9.722], [-0.267, 1.984, -9.724], [-3.07, 1.778, -7.887], [-1.526, 4.43, -7.865], [-0.001, 1.788, -7.865], [-3.075, -1.776, -7.253], [-1.537, 0.887, -7.253], [-4.601, 0.894, -7.233], [-1.536, 0.886, -5.353], [-3.075, -1.775, -5.354], [-4.607, 0.891, -5.344], [-4.612, -0.888, -4.726], [-1.536, 4.44, -4.726], [-3.072, 1.778, -4.724], [-4.614, -0.888, -2.836], [-1.538, 4.44, -2.836], [-3.076, 1.776, -2.836], [-3.076, 0.0, -2.205], [0.0, 0.0, -2.205], [-1.538, 2.664, -2.205], [-3.076, 0.0, -0.312], [0.0, 0.0, -0.312], [-1.538, 2.664, -0.312], [-4.614, -0.888, 0.312], [-1.538, 4.44, 0.312], [-3.076, 1.776, 0.312], [-4.614, -0.888, 2.199], [-1.538, 4.44, 2.199], [-3.076, 1.776, 2.199], [-1.538, 0.888, 2.83], [-3.076, -1.776, 2.83], [-4.614, 0.888, 2.83], [-1.538, 0.896, 4.727], [-3.069, -1.766, 4.728], [-4.61, 0.891, 4.727], [-4.61, -0.889, 5.351], [-1.526, 4.452, 5.351], [-3.08, 1.788, 5.35], [-3.082, 1.795, 7.244], [-4.609, -0.888, 7.244], [-1.521, 4.46, 7.244], [-3.073, 0.014, 7.848], [-1.534, 2.675, 7.848], [-4.604, 2.68, 7.926], [-3.068, 0.018, 9.708], [-1.534, 2.684, 9.708], [-4.593, 2.692, 9.917], [-1.599, 4.419, 10.354], [-2.955, 1.723, 10.472], [-4.613, -0.731, 10.468], [-0.069, 5.313, 12.331], [-2.325, 4.016, 12.747], [-2.396, 1.49, 12.871], [-4.551, -0.108, 12.855], [-1.151, 4.73, 14.66], [-3.479, 3.39, 14.773], [-3.573, 0.697, 15.389], [-1.245, 1.995, 15.386], [-1.895, -1.082, 17.175], [-4.212, -2.404, 17.245], [-2.143, 1.385, 17.904], [-4.468, 0.09, 17.9], [-1.861, 3.015, 19.91], [-4.131, 1.656, 19.974], [-1.813, 0.366, 20.63], [-4.083, -1.066, 20.529]]}}], "notes_on_the_results": {"notes": ["the search could add or remove atoms at the chemical potentials given, as if from a reservoir, and the interface energy includes what that gained; had the two crystals been their only source, with pure elements left over, the same cells would give 1.28 J/m², or less if those elements reacted in turn", "in cell 1 the thin contact has sheared, changed its structure or lost its order, as most atoms in its middle have left its crystal's sites, and the interface energy includes what that gained"]}, "run_times": ["structure search with the learned potential PET-MAD, 4 runs (75 to 180 atoms): 371 to 793 s each on 16 vCPUs (Intel Xeon).", "r²SCAN relaxation in our DFT code (75 atoms): 148 s on 16 vCPUs (Intel Xeon).", "r²SCAN single point in our DFT code (75 atoms): 202 s on 16 vCPUs (AMD EPYC)."]}